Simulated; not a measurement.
{"formula": "C11H10N2", "space_group": "P-1", "property": "effective masses", "method": {"name": "r²SCAN+rVV10 without spin–orbit coupling or phonons, as the bare bands' conductivity masses, averaged over each edge's carriers at 300 K", "program": "The DFT code and BoltzTraP2 26.3.1"}, "notes": ["A carrier's mass is the harmonic mean over directions.", "The distance to the next band is the least at one k-point, among the states within 0.1 eV of the edge.", "Values are capped at 50 mₑ. A heavier mass is only rough, and the interpolation's noise can make it far too light.", "Coordinates of k are in the reciprocal axes of the conventional cell.", "The remaining notes are on the crystal's structure and ground state.", "In a crystal of molecules, the gap in r²SCAN+rVV10 was typically 35 to 45% narrower than by G₀W₀ in our tests."], "structure": {"cell": {"a": 7.427, "b": 7.751, "c": 8.715, "alpha": 98.84, "beta": 98.48, "gamma": 117.64}, "sites": [["C", "2i", 0.0055, 0.0802, 0.2771], ["C", "2i", 0.0298, 0.3736, 0.6518], ["C", "2i", 0.0376, 0.0929, 0.7405], ["C", "2i", 0.1889, 0.4345, 0.9076], ["C", "2i", 0.1903, 0.605, 0.872], ["C", "2i", 0.2771, 0.4328, 0.0582], ["C", "2i", 0.2803, 0.7817, 0.9933], ["C", "2i", 0.3675, 0.6099, 0.1791], ["C", "2i", 0.3674, 0.784, 0.1466], ["C", "2i", 0.4611, 0.6144, 0.3455], ["C", "2i", 0.4608, 0.9723, 0.279], ["H", "2i", 0.0264, 0.2288, 0.2924], ["H", "2i", 0.0542, 0.711, 0.4706], ["H", "2i", 0.2761, 0.2989, 0.0816], ["H", "2i", 0.2812, 0.9152, 0.9692], ["H", "2i", 0.3719, -0.0299, 0.6715], ["H", "2i", 0.3646, 0.6223, 0.4273], ["H", "2i", 0.3823, 0.2543, 0.6036], ["H", "2i", 0.3851, 0.9452, 0.3781], ["H", "2i", 0.4444, 0.0903, 0.2361], ["H", "2i", 0.4725, 0.4792, 0.3462], ["N", "2i", 0.0836, 0.2849, 0.7636], ["N", "2i", 0.0909, 0.5621, 0.7116]], "relaxed_in": "r²SCAN+rVV10", "starting_structure": "a measured one from the Crystallography Open Database"}, "values": {"electron_mass_mₑ": 4.9, "electron_masses_by_direction_mₑ": {"at 15° from the normal to the ab plane": 3.4, "at 13° from the normal to the ac plane": 4.4, "at 15° from a": 12}, "electron_density_of_states_mass_mₑ": 6.7, "effective_density_of_conduction_states_at_300_K_per_cm3": 4.4e+20, "conduction_bottom_at": "near k = (−0.24, 0.11, 0.46)", "distance_to_the_next_conduction_band_eV": 0.13, "hole_mass_mₑ": 4.2, "hole_masses_by_direction_mₑ": {"at 16° from the normal to the ac plane": 1.6, "at 8° from a": 12, "normal to the ab plane": "over 50"}, "hole_density_of_states_mass_mₑ": 7.8, "effective_density_of_valence_states_at_300_K_per_cm3": 5.5e+20, "valence_top_at": "near k = (−0.24, 0.11, 0.46)", "distance_to_the_next_valence_band_eV": 0.06}, "ground_state": {"method": "r²SCAN+rVV10", "program": "dft", "energy_above_hull_meV_per_atom": 260, "magnetic_order": "none"}, "notes_on_the_results": {"notes": ["Holes, whose edge lies at a point near k = (−0.24, 0.11, 0.46): 1.63 mₑ at 16° from the normal to the ac plane, 12.3 at 8° from a and 57 normal to the ab plane, with a harmonic mean of 4.21. Their density-of-states mass, with all bands and valleys, is 7.83 mₑ. At the edge's own wavevector, the next band lies 0.19 eV lower. Among the states within 0.1 eV of the edge, that vertical distance falls to about 0.06 eV.", "The remaining notes are on the crystal's structure and ground state.", "Its volume ends 6% smaller than in the measured structure from which it began. The calculation leaves out thermal and zero-point expansion."], "on_the_method": {"known_error": "We have no test on crystals of molecules or on bands as narrow as its electrons' and holes', whose masses depend strongly on the functional, and whose real carriers often hop as small polarons."}}, "run_times": {"this_property": ["r²SCAN+rVV10 single point with band energies, 6 runs (46 atoms, 3×3×3 k-mesh): from 7 s (bands at 7 k-points) to 31 s (bands at 320 k-points) on 16 vCPUs (AMD EPYC), summing to 1.8 min.", "BoltzTraP2, band interpolation and Boltzmann transport (46 atoms, 7 bands, 315 irreducible k-points): 5 s on 4 vCPUs (Intel Xeon).", "Together these used 29 vCPU-minutes."]}}